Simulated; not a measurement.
{"formula": "SbBrO2F6", "space_group": "P2/c", "property": "lattice thermal conductivity", "of": {"temperature_K": 600}, "method": {"name": "the phonons' Boltzmann equation with three-phonon, four-phonon and isotope scattering, and wave-like tunnelling between branches, on forces from r²SCAN+rVV10", "program": "The DFT code, phono3py 4.13 and FourPhonon 1.3, with our own scripts for the force constants", "known_error": "In our tests near 300 K, some in PBEsol, crystals that were too anharmonic for this method or had imaginary modes came out at 0.3 to 4 times the measured value."}, "notes": ["An element's sites are numbered in the order in which the structure lists them.", "Wavevectors q are in the reciprocal axes of the conventional cell.", "The values leave out spin–orbit coupling.", "The remaining notes are on the crystal's structure and ground state.", "In a crystal of molecules, the gap in r²SCAN+rVV10 was typically 35 to 45% narrower than by G₀W₀ in our tests."], "caution": "Some of these results are doubtful; see the notes after them.", "values": {"conductivity_W_per_m_K": null}, "structure": {"cell": {"a": 7.094, "b": 5.742, "c": 9.725, "beta": 132.84}, "sites": [["Sb", "2e", 0, 0.0198, 0.25], ["Br", "2f", 0.5, 0.6391, 0.25], ["O", "4g", 0.3569, 0.4833, 0.0673], ["F", "4g", 0.1451, 0.2426, 0.2044], ["F", "4g", 0.1395, 0.2265, 0.7083], ["F", "4g", 0.301, 0.0129, 0.5086]], "relaxed_in": "r²SCAN+rVV10", "starting_structure": "a measured one from the Crystallography Open Database"}, "ground_state": {"method": "r²SCAN+rVV10", "program": "dft", "energy_above_hull_meV_per_atom": 53, "magnetic_order": "none"}, "notes_on_the_results": {"notes": ["The conductivity isn't settled, since at 600 K the calculated widths of its phonons are on average 46.0% of their frequencies, counting none as over 100%, and we trust this perturbation theory only up to 8%. Without four-phonon scattering, whose calculated rates are unsure once they are so high, the mean width would be 11.1%. The fitted force constants give no imaginary phonon.", "Much of the heat would pass by tunnelling between modes, which this method overestimates in a crystal of weakly bound layers, chains or molecules. The solution itself came to 0.97 W/(m K), as a mean over directions. That and the figures below may be far off, and count as no values. In our tests, crystals that were too anharmonic mostly came out at 0.4 to 0.9 times their measured conductivities, but CuI at 4 times. The force constants were fitted to the forces in 70 randomly displaced supercells, with Born charges found by perturbation theory with r²SCAN.", "By direction, the solution came to 0.59 W/(m K) along a, 0.92 along b and 1.15 along c, and its principal values are 0.57, 0.92 and 1.42. The lowest lies 8° from a. The lowest isn't settled, since much of it is tunnelling between modes, which this method overestimates across weakly bound layers or chains. The middle principal value, 0.92, may be too high, since 94% of it is tunnelling between modes, which this method overestimates across weakly bound chains or molecules.", "The heat capacity is 2.66 MJ/(m³ K). In displacements as large as classical thermal motion's, the cubic forces are 23% of the harmonic ones. The strongest bonds set that figure, which says little of a loosely held atom. Over all the modes, most of which carry little heat, the phonons' widths are on average 46.0% of their frequencies, and would be 11.1% without four-phonon scattering. Four-phonon collisions make 58% of the scattering of those that carry the heat.", "Half of the heat is carried by phonons below 38 cm⁻¹, and nine tenths below 519, in a spectrum that reaches 1004 and whose widest gap runs from 684 to 949. Half is carried by free paths of over 0.36 nm, in modes that hold 2.1% of the heat capacity. Half is carried by phonons that are faster than 1.3 km/s, and half by those that live longer than 0.30 ps. These medians follow whichever modes still carry the heat, so more scattering can raise them.", "By frequency, in steps of 100 cm⁻¹ from zero, the shares of the heat are 67, 5, 10, 3, 0, 10 and 5%. By branch, counted from the lowest at each wavevector, the first 6 carry 19, 21, 14, 3, 1 and 1%, and the other 54 together 40%.", "These are the 8 modes with the largest shares of the heat on this mesh of 315 wavevectors, each with its number of equivalent wavevectors, its frequency, speed and lifetime, and their joint share: branch 2 at q = (1/7, 0, 0), ×2, 16 cm⁻¹, 2.0 km/s, 2.4 ps, 2.4%; branch 2 at q = (1/7, 0, −1/5), ×2, 13 cm⁻¹, 1.7 km/s, 3.7 ps, 2.3%; branch 2 at q = (1/7, 1/9, −1/5), ×4, 19 cm⁻¹, 2.0 km/s, 1.4 ps, 2.1%; branch 3 at q = (0, 1/9, 0), ×2, 15 cm⁻¹, 2.4 km/s, 2.0 ps, 2.0%; branch 2 at q = (1/7, 1/9, 0), ×4, 19 cm⁻¹, 2.0 km/s, 1.0 ps, 1.6%; branch 3 at q = (1/7, 1/9, −1/5), ×4, 28 cm⁻¹, 2.6 km/s, 0.66 ps, 1.6%; branch 3 at q = (0, 0, 1/5), ×2, 23 cm⁻¹, 2.3 km/s, 1.1 ps, 1.4%; branch 2 at q = (0, 1/9, 0), ×2, 12 cm⁻¹, 1.8 km/s, 2.6 ps, 1.4%. The modes nearest Γ also stand for the longer waves that the mesh misses, so their shares, and those of the lowest frequencies, depend on the mesh. The four-phonon rates are sampled at random, so the lifetime and share of a mode that is scattered mostly that way can be far off.", "It would be 21% higher without four-phonon scattering, the same with one isotope of each element, and the same by relaxation times, which treat every collision as resisting the flow. Tunnelling between modes gives 92% of it, or 0.89 W/(m K), which is left out of the shares of the heat above. In grains of 100 nm, whose walls scatter every phonon, it is 0.97 W/(m K), or 100% as much. That includes 0.89 W/(m K) of tunnelling, which was calculated again with the walls' scattering added to the modes' widths. Of the heat in those grains, tunnelling aside, half is carried below 38 cm⁻¹ and nine tenths below 520, and the lowest three branches carry 53%. Tunnelling isn't calculated again for the mean values without four-phonon scattering and with one isotope of each element, but is held at 0.89 W/(m K).", "By the fitted force constants, the lowest optical mode at Γ is 39 cm⁻¹, with 35% of its kinetic energy on F (20% on F2), 32% on Br and 26% on Sb; and the lowest mode of the waves that double the cell, at q = (0, 0, 1/2), is 27 cm⁻¹, moving the atoms mostly along a, with 30% of its kinetic energy on F (15% on F2), 30% on Br, 29% on Sb and 11% on O. Under 40 cm⁻¹ the fit can be off by tens of cm⁻¹, and can hide a weak instability. A mode can be low because its atoms are heavy, so these shares needn't show which atom is held most loosely.", "At 600 K its phonons are strongly damped. Heat then also shifts their frequencies, which is left out, and can change the value by a third or more. The widths and the four-phonon share may be too high, and the conductivity too low, since the crystal has stiff bonds, with phonons up to 1004 cm⁻¹, and where such bonds swing, as in a molecular ion, this method can overstate four-phonon scattering.", "A separate calculation of its harmonic spectrum, by frozen waves, found no imaginary mode at its own wavevectors.", "The remaining notes are on the crystal's structure and ground state.", "Its volume ends 5% smaller than in the measured structure from which it began. The calculation leaves out thermal and zero-point expansion."]}, "run_times": {"this_property": ["Drawing of randomly displaced supercells: 3 s on 4 vCPUs (Intel Xeon).", "r²SCAN+rVV10 single point, 74 runs: from 5 s (60 atoms, 4 k-points) to 39 s (100 atoms, 2×2×2 k-mesh) on 16 vCPUs, summing to 18 min.", "r²SCAN DFPT permittivity and Born charges with their ground state (20 atoms, 54 k-points, further k-points of its own for the field's response): 55 s on 16 vCPUs (Intel Xeon).", "phono3py and FourPhonon, phonon Boltzmann transport with three-phonon scattering and randomly sampled four-phonon processes, after a fit of force constants to given forces (20 atoms, 315 three-phonon q-points): 5.2 min on 16 vCPUs (AMD EPYC).", "Together these used 6.5 vCPU-hours."]}}